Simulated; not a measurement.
{"formula": "Sc2CuSn6", "space_group": "Cmmm", "property": "plasma frequency and Fermi velocity", "method": {"name": "r²SCAN", "program": "The DFT code and BoltzTraP2 26.3.1", "known_error": "In our tests on 28 metals, its plasma frequencies missed the measured ones by 13% in the median and were mostly too high, most of all in the magnets Fe and FeSn, at 1.7 and 2.6 times the measured."}, "notes": ["BoltzTraP2 interpolated the bands from 2985 irreducible k-points. The sums over the Fermi surface are at 300 K, without spin–orbit coupling. The plasma frequency is Drude's, unscreened. All electrons are taken to have one mean free path λ, which isn't calculated. Correlations that make electrons heavier are left out.", "The remaining notes are on the crystal's structure and ground state.", "r²SCAN puts grey tin, the reference for Sn, about 0.1 eV per atom too far below white tin, the metal (against the real difference in Mehl et al., arXiv:2010.07168). So a metal's formation energy can be about 0.1 eV too high for each Sn atom, as our fit to measured intermetallics also finds, with a wide scatter. That changes its energy above the hull only where elemental Sn is a competing phase."], "values": {"plasma_frequency_eV": 4.3, "rms_fermi_velocity_1e5_m_per_s": 7.45, "resistivity_times_mean_free_path_1e-16_ohm_m2": 21.4, "lowest_plasma_frequency_eV": 3.01, "highest_plasma_frequency_eV": 5.01, "resistivity_times_mean_free_path_along_best_axis_1e-16_ohm_m2": 15.8, "resistivity_times_mean_free_path_along_worst_axis_1e-16_ohm_m2": 38.2}, "structure": {"cell": {"a": 4.344, "b": 21.817, "c": 4.362}, "sites": [["Sc", "4i", 0, 0.1789, 0], ["Cu", "2c", 0.5, 0, 0.5], ["Sn", "4i", 0, 0.4253, 0], ["Sn", "4j", 0, 0.0752, 0.5], ["Sn", "4j", 0, 0.2954, 0.5]], "relaxed_in": "r²SCAN", "starting_structure": "a calculated one, made by putting other elements into a structure from the Materials Project or the Crystallography Open Database and relaxing it with the learned potential PET-OMat"}, "ground_state": {"method": "r²SCAN", "program": "dft", "energy_above_hull_meV_per_atom": 76, "magnetic_order": "none"}, "notes_on_the_results": {"notes": ["The plasma frequency is 5.01 eV along a, 4.61 along c and 3.01 along b, with a root mean square of 4.30. On their own k-mesh, these sums have 0.29 states per eV and atom at the Fermi level.", "The resistivity times λ is 15.8 × 10⁻¹⁶ Ω m² along a, 19.7 along c and 38.2 along b, with a harmonic mean of 21.4."]}, "run_times": {"this_property": ["r²SCAN single point with band energies, 10 runs (9 atoms, 243 k-points): from 9 s (bands at 85 k-points) to 36 s (bands at 1,493 k-points) on 16 vCPUs (AMD EPYC), summing to 3.2 min.", "BoltzTraP2, band interpolation and Boltzmann transport, 5 runs (9 atoms): from 5 s (5 bands, 85 irreducible k-points) to 76 s (6 bands, 2,985 irreducible k-points) on 4 vCPUs (AMD EPYC), summing to 1.9 min.", "Together these used 60 vCPU-minutes."]}}